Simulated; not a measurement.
{"formula": "SrPdF4", "space_group": "I4/mcm", "property": "point defect", "of": {"defect": "F vacancy"}, "method": {"name": "r²SCAN supercell at one k-point, searched from several starting structures in PBEsol, corrected for its size, and set against HSE06's band edges", "program": "VASP 6.6.1, with our DFT code for the band edges and the permittivity, and pydefect 0.10.1 for the correction", "known_error": "Seven anion vacancies' levels were 0.6 eV from measured ones on average; formation energies were 0.5 eV off for Schottky and Frenkel pairs, nearly all in halides, and a like calculation of neutral oxygen vacancies was 0.8 eV off."}, "notes": ["Charges from +1 to −3 were calculated, in a supercell of 60 atoms whose images lie 10.6 Å apart. There, at one mean-value k-point, away from Γ, VASP relaxed ten defect structures with PBEsol, and then, with r²SCAN, the best at each charge that the defect held. A relaxation stops, often at its first step in the second functional, once it is predicted to gain under 4 meV more in the first or 8 meV in the second, and that gain is counted. One that runs out of steps may have up to 50 meV left. The size correction (after Kumagai and Oba) uses a static permittivity of 5.7 to 6.1 by axis.", "The remaining notes are on the crystal's structure and ground state.", "In our tests on compounds of Rh, Ir, Pd, Pt or Au with oxygen or a halogen, the gap in r²SCAN was typically 30 to 50% narrower than HSE06's, which may itself be too wide."], "caution": "Some of these results are doubtful; see the notes after them.", "structure": {"cell": {"a": 5.826, "c": 10.68}, "sites": [["Sr", "4a", 0, 0, 0.25], ["Pd", "4d", 0, 0.5, 0], ["F", "16l", 0.1699, 0.6699, 0.1318]], "relaxed_in": "r²SCAN", "starting_structure": "a calculated one from the Materials Project"}, "values": {"stable_charges": null, "transition_levels": null, "formation_energy_with_fermi_level_at_valence_band_top_eV": null, "formation_energy_with_fermi_level_in_mid_gap_eV": null}, "ground_state": {"method": "r²SCAN", "program": "our DFT code", "energy_above_hull_meV_per_atom": 0, "magnetic_order": "none"}, "notes_on_the_results": {"notes": ["The band edges are HSE06's, by our DFT code, 3.6 eV apart. Aligned by the mean electrostatic potential, HSE06's valence-band top lies 1.10 eV below r²SCAN's, and its conduction-band bottom 0.87 eV above r²SCAN's, whose gap is 1.63 eV with the supercell's settings. Unless it is said below, a deep level stays put while those edges move, so its depth changes by that edge's shift.", "The defect's levels aren't settled, since at a charge of 0, −1, −2 and −3 a run didn't finish or didn't settle.", "The study goes on without counting those runs of the defect, so none of the numbers below is settled. That leaves no calculated state at a charge of −2 and −3, though one there may be stable. It may lie far lower, so any formation energy below may be far too high, and any charge beyond those that were calculated is a guess. As the Fermi level rises through the gap, the defect's charge goes from +1 to 0, then −1. (+1/0) lies 1.19 eV above the valence-band top and 2.41 eV below the conduction-band bottom. (0/−1) lies 3.28 eV above the valence-band top and 0.32 eV below the conduction-band bottom. A missing state could only deepen the donor level.", "At a charge of +1, its nearest Pd (at first 1.99 Å away) moves by under 0.05 Å on average. At a charge of 0, with one unpaired electron and 87% of the atoms' spin on one Pd, its nearest Pd (at first 1.99 Å away) moves about 0.1 Å inwards. At a charge of −1, its nearest Pd (at first 1.99 Å away) moves about 0.5 Å inwards.", "Formation energy, not settled: 2.09 eV with the Fermi level in mid-gap (0.90 eV at the valence-band top and 1.77 eV at the conduction-band bottom), under the conditions of growth that favour the defect most, with a chemical potential, counted from the element at 0 K, of −2.15 eV for F, in equilibrium with elemental Pd and solid Sr₂PdF₆ (structure by analogy). Under the conditions that favour it least, it costs 0.35 eV more.", "At a charge of +1 the defect can capture an electron from the conduction-band bottom, which frees 2.41 eV. Its luminescence isn't settled, since its levels aren't, so these numbers are only for information. The atoms then move, by 3.0 amu^½ Å in mass-weighted distance, and give 0.94 eV to phonons, so the emission peaks at 1.47 eV. Of that relaxation, 0.37 eV is the correction for the cell's size, mostly for the ions' polarisation beyond it. The motion and its forces are only those within the cell. By the forces that set off that motion, the phonons' mean energy is 47 meV, and so the Huang–Rhys factor is 20. That makes the band 0.50 eV wide at half its height in the cold, and 0.58 eV at 300 K. The two states' parabolas cross 0.58 eV up, which is the classical barrier to capture without light. Any error in HSE06's gap passes into these energies.", "At a charge of 0, −1 and −2 at least one starting structure didn't settle, or rearranged the whole cell, and is left out. (0/−1) lies inside r²SCAN's own conduction band, and is in the gap only if it really stays put while that edge moves to HSE06's."]}, "run_times": {"this_property": ["Our DFT code, r²SCAN single point (12 atoms, 75 k-points): 7 s on 4 vCPUs (AMD EPYC).", "Our DFT code, HSE06 single point with band energies (12 atoms, 75 k-points, bands at 2 k-points): 38 s on 16 vCPUs (AMD EPYC).", "Our DFT code, r²SCAN single point with band energies (12 atoms, 5×5×5 k-mesh, bands at 4 k-points): 9 s on 4 vCPUs (AMD EPYC).", "Our DFT code, r²SCAN DFPT Γ-point phonons, permittivity and Born charges with their ground state (12 atoms, 75 k-points, further k-points of its own for the field's response): 20 s on 16 vCPUs (AMD EPYC).", "pydefect, finite-size charge corrections, 6 runs: 2 to 5 s each on 4 vCPUs, summing to 19 s.", "Its runs, timed or not, include those on the perfect crystal, and any on an element, but not those behind its hull of competing phases."]}}